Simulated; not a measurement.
{"compound": "Ru(C12H21O)(C5Me5)", "formula": "C22H36ORu", "g_per_mol": 417.6, "ligands_with_charges_guessed_from_their_bond_lengths": {"C12H21O": "C=C(C=C([O-])C(C)(C)C)C(C)(C)C, bound by 4 C and 1 O", "C5Me5": "Cc1c(C)c(C)[c-](C)c1C, bound by 5 C"}, "crystal": "The start is a measured structure (at 193 K, Navarro Clemente et al., 2002, doi:10.1021/om010735s; COD 4060791). As it's used here, it's in P2_12_12_1 and is made of molecules, with 4 C22H36ORu in a primitive cell.", "method": "Plane-wave PAW DFT in VASP 6.6.1, at 520 eV, without spin–orbit coupling. rev-vdW-DF2 relaxed the crystal, with its cell and in its starting symmetry unless a mode at Γ proved clearly unstable, and the free molecule. r²SCAN-D4, r²SCAN+rVV10 and, in all but the dearest crystals, PBE0-D4 are single points on those structures. The compound is taken to stay this crystal and to evaporate whole: melting, other crystal forms, the loss of a ligand and decomposition weren't calculated, so a value doesn't show that it can be sublimed. Each molecule is in a cube that keeps it over 9 Å from its images, with a dipole correction. The crystal's k-mesh is 2×2×2 for its energies, in a primitive cell of 11.4×13.1×13.5 Å, and repeats over at least 10.5 Å for its relaxation. PBE0's exact exchange is cut off at 7 Å in both phases. No larger or smaller molecule was tried in the vapour. Its vibrations weren't calculated, so it has no vapour pressure, and the crystal's stability is untested.", "known_errors": ["In a check against measurements, rev-vdW-DF2 met our marks for enthalpies and temperatures, but missed our mark for changes between like compounds. They're mostly halides, carbonyls, cyclopentadienyls and β-diketonates, with no amide or alkoxide. Some vibrations, single points and gases' shapes were redone after its first scores.", "On 69 measured crystals the enthalpy's mean error was 13% in rev-vdW-DF2, 13% in r²SCAN-D4, 19% in r²SCAN+rVV10 and 11% in PBE0-D4, with biases of +8%, +3%, +17% and +3%. Part of that is the measurements', as two of one compound differ by 13% on average, in the 39 that have several. In rev-vdW-DF2 the change between 92 like pairs was off by 14 kJ/mol (81% of its mean size), with the right sign in 40 of the 53 changes of 10 kJ/mol or more.", "On 29, the kelvins at which a measured pressure is reached were off by 8%, 12%, 8% and 12%, in that order of methods, and the pressures by a mean 1.0, 1.6, 1.0 and 1.7 powers of ten. For the 16 metal-organics, hypothetical packings included, log10 of the calculated pressure over the measured one averaged +1.2, +1.9, +0.1 and +2.4, and 9 M(acac)3's entropies of sublimation were 12 to 20% too high, which r²SCAN+rVV10's high enthalpies offset.", "Hypothetical packings were off by 24% in 25 enthalpies and 15% in 6 temperatures, in rev-vdW-DF2. The worst temperature, ZrBr4's, was off by -44%.", "A second DFT program, our DFT code, repeated 44 early crystals' static energies on the same structures. It differed by a mean 1.5% in r²SCAN+rVV10, but was always lower in rev-vdW-DF2: by 4 to 7% for compounds with carbon, and by up to 18% for halides.", "In small crystals, 680 eV (six tested) or finer grids (five) moved the static energies by 0.6% at most. Another 3 Å on the least vacuum and the mesh's least repeat (eleven) moved them by up to 0.3%, or 2% in SbI3. A larger cell for the vibrations moved six crystals' entropies by up to 1.6%, and their lowest optical modes by up to 7%, but in 39 whose first cell had forces of over 0.04 eV/Å it moved the entropy by up to 6%, and in 17 of those a low mode by 10 to 58%. ", "For a random 30 early molecules of over 35 atoms, a longer search of the gas's shapes, from another seed, gained at most 0.6 kJ/mol (0.3% of the static energy). "], "spin": {"net_unpaired_electrons": "0", "about": "No other spin of the crystal's own molecule was calculated."}, "sublimation": [{"change": "Ru(C12H21O)(C5Me5), crystal → Ru(C12H21O)(C5Me5), gas", "static_energy_kJ_per_mol": {"rev-vdW-DF2": 124.3, "r²SCAN-D4": 107.6, "r²SCAN+rVV10": 129.0, "PBE0-D4": 100.2, "range": "28.8 kJ/mol, 25% of their mean size"}, "enthalpy_at_298_K_kJ_per_mol_guessed_as_2RT_less": {"rev-vdW-DF2": 119.4, "r²SCAN-D4": 102.7, "r²SCAN+rVV10": 124.1, "PBE0-D4": 95.2, "range": "28.9 kJ/mol, 26% of their mean size"}}], "parts_of_the_first_static_energy_kJ_per_mol": {"parting_the_rigid_molecules_in_rev-vdW-DF2": 130.3, "their_relaxing_in_the_gas_in_rev-vdW-DF2": -5.9, "the_D4_term_of_r²SCAN-D4": 78.7, "the_D4_term_of_PBE0-D4": 121.8}, "in_rev-vdW-DF2": {"mean_bonds_Å": {"measured": {"Ru–O": 2.162, "Ru–C": 2.19}, "relaxed_crystal": {"Ru–O": 2.164, "Ru–C": 2.204}, "gas": {"Ru–O": 2.156, "Ru–C": 2.203}}, "crystal": {"density_g_per_cm3": 1.372, "short_contacts_between_molecules_Å": {"H···H": 2.03, "C···H": 2.71, "C···C": 3.44}, "space_group": "P2_12_12_1", "hall_symbol": "P 2ac 2ab", "cell_Å_and_degrees": [11.441, 13.083, 13.502, 90.0, 90.0, 90.0], "fractional_sites": "Ru 0.6959 0.6646 0.2060; O 0.6472 0.6053 0.3498; C 0.7542 0.8614 0.4318; C 0.5592 0.7744 0.4504; C 0.7310 0.7128 0.5475; C 0.0748 0.5493 0.2675; C 0.0402 0.7270 0.2036; C 0.0012 0.5774 0.0957; C 0.5748 0.9073 0.1837; C 0.7894 0.8433 0.0490; C 0.4122 0.7068 0.2140; C 0.7371 0.6147 0.9663; C 0.5135 0.5320 0.0707; C 0.6918 0.7588 0.4477; C 0.9941 0.6165 0.2026; C 0.7934 0.5246 0.2201; C 0.8346 0.6778 0.3215; C 0.7218 0.6792 0.3682; C 0.8709 0.6058 0.2477; C 0.5968 0.8021 0.1445; C 0.6936 0.7735 0.0817; C 0.5216 0.7149 0.1533; C 0.6742 0.6704 0.0469; C 0.5685 0.6330 0.0929; H 0.7360 0.8926 0.3575; H 0.7236 0.9171 0.4875; H 0.8496 0.8550 0.4406; H 0.5279 0.8088 0.3809; H 0.5143 0.7007 0.4597; H 0.5350 0.8253 0.5122; H 0.6814 0.6426 0.5634; H 0.8248 0.6940 0.5469; H 0.7152 0.7676 0.6082; H 0.0471 0.4686 0.2646; H 0.1659 0.5543 0.2409; H 0.0727 0.5743 0.3455; H 0.1249 0.7302 0.1649; H 0.9795 0.7790 0.1652; H 0.0547 0.7563 0.2790; H 0.9730 0.4973 0.0882; H 0.9481 0.6246 0.0457; H 0.0925 0.5814 0.0701; H 0.5331 0.9559 0.1267; H 0.5156 0.9070 0.2478; H 0.6566 0.9454 0.2060; H 0.8159 0.8956 0.1089; H 0.8674 0.8004 0.0254; H 0.7617 0.8913 0.9858; H 0.3372 0.6849 0.1671; H 0.4215 0.6484 0.2724; H 0.3901 0.7797 0.2500; H 0.6801 0.6090 0.9005; H 0.8175 0.6540 0.9431; H 0.7605 0.5358 0.9867; H 0.5782 0.4698 0.0748; H 0.4764 0.5307 0.9951; H 0.4426 0.5144 0.1228; H 0.8167 0.4803 0.1545; H 0.7433 0.4831 0.2758; H 0.8909 0.7434 0.3357"}, "gas": {"Ru(C12H21O)(C5Me5)": {"search": "The learned potential OrbMol-v2 relaxed 32 shaken starts, with any groups turned, and no other isomer tried. DFT relaxed the shape that it has in the crystal's start, and the potential's lowest. They ended within 0.3 kJ/mol.", "ligand_atoms_at_bonding_distance": "Ru has 9 C and 1 O", "dipole_D": 2.71, "structure_Å": "Ru 0.137 -0.407 0.163; O 1.776 -0.256 -1.229; C 1.207 3.439 -0.970; C 3.203 2.046 -0.380; C 2.537 2.313 -2.782; C -2.798 0.011 -3.429; C -3.107 1.368 -1.343; C -3.475 -1.091 -1.290; C 0.572 1.826 2.721; C -2.282 0.533 2.332; C 2.784 -0.483 2.157; C -1.875 -2.600 1.663; C 1.255 -3.167 1.522; C 2.011 2.183 -1.334; C -2.608 0.021 -1.895; C -0.526 -1.515 -1.573; C -0.247 0.938 -1.570; C 1.168 0.901 -1.325; C -1.103 -0.208 -1.658; C 0.322 0.426 2.256; C -0.983 -0.155 2.052; C 1.298 -0.594 2.028; C -0.807 -1.554 1.742; C 0.610 -1.829 1.699; H 0.713 3.326 0.009; H 1.884 4.306 -0.913; H 0.439 3.675 -1.722; H 2.865 2.038 0.666; H 3.752 1.115 -0.571; H 3.888 2.899 -0.512; H 3.142 1.435 -3.054; H 1.704 2.395 -3.498; H 3.165 3.214 -2.877; H -2.486 -0.955 -3.854; H -3.857 0.179 -3.685; H -2.197 0.802 -3.904; H -4.204 1.422 -1.431; H -2.841 1.486 -0.282; H -2.698 2.224 -1.900; H -3.228 -2.082 -1.696; H -3.360 -1.127 -0.198; H -4.535 -0.896 -1.517; H 0.454 1.897 3.818; H 1.587 2.167 2.475; H -0.138 2.536 2.270; H -2.241 1.600 2.066; H -3.114 0.082 1.773; H -2.532 0.470 3.407; H 3.142 -1.106 2.996; H 3.289 -0.830 1.242; H 3.105 0.550 2.348; H -1.879 -3.202 2.589; H -2.875 -2.162 1.553; H -1.713 -3.291 0.822; H 0.629 -3.833 0.911; H 1.422 -3.664 2.496; H 2.230 -3.076 1.022; H -1.210 -2.361 -1.476; H 0.414 -1.738 -2.080; H -0.713 1.921 -1.548"}}}, "run_times": ["r²SCAN single point on a molecule, to choose its spin, in VASP (60 atoms): 92 s on 16 vCPUs (AMD EPYC).", "rev-vdW-DF2 relaxation of a crystal and its cell in VASP (240 atoms): 2,057 s on 32 vCPUs (AMD EPYC).", "single points on a crystal, up to r²SCAN+rVV10, in VASP (240 atoms): 742 s on 32 vCPUs (AMD EPYC).", "single points on a crystal, up to PBE0, in VASP (240 atoms): 11,588 s on 32 vCPUs (AMD EPYC).", "rev-vdW-DF2 single point on a molecule in its crystal's shape, in VASP (60 atoms): 129 s on 16 vCPUs (AMD EPYC).", "a search of a molecule's shapes, with the learned potential OrbMol-v2 (60 atoms): 306 s on 8 vCPUs (AMD EPYC).", "rev-vdW-DF2 relaxation of a molecule in VASP, 2 runs (60 atoms): 1,374 to 2,746 s each on 16 vCPUs (AMD EPYC).", "single points on a molecule, up to r²SCAN+rVV10, in VASP (60 atoms): 443 s on 16 vCPUs (AMD EPYC).", "single points on a molecule, up to PBE0, in VASP (60 atoms): 322 s on 16 vCPUs (AMD EPYC)."]}